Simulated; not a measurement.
{"formula": "LiInTe2", "space_group": "I-42d", "property": "the gap and the moments in HISS, a hybrid with two range separations", "method": {"name": "a middle-range hybrid, starting from the crystal as relaxed in r²SCAN+rVV10", "program": "dft", "run_in": "HISS", "in_general": "HISS has exact exchange only at middle range (Lucero et al., 2012). Spin–orbit coupling and zero-point motion are left out. Allowing for those, in our tests it usually beat HSE06 in main-group semiconductors above 1.5 eV (tetrahedral ones mostly within 0.3), copper and silver halides, and wide-gap ionic crystals, though there it stays too narrow. Narrower gaps were too wide, and transition-metal oxides' by up to 3 eV. The DFT code gives the levels and the moments, and our own scripts find the band edges among them.", "caveats": ["Spin–orbit coupling, which is left out, may narrow this gap. In our tests on 257 tellurides, pooled over methods from PBE and r²SCAN to hybrids and G₀W₀, it took 0.2 eV off the gap in the median, and up to 0.6.", "The authors of HISS fitted its three parameters partly to the band gaps of a small set of solids, and this crystal may have been among them."]}, "notes": ["The DFT code calculated the crystal as relaxed in r²SCAN+rVV10, with no atom moved, in HISS, which has exact exchange only at middle range, on PBE: at most 36%, where two electrons are 0.8 Å apart, and none where they meet or are far apart."], "structure": {"cell": {"a": 6.441, "c": 12.598}, "sites": [["Li", "4a", 0, 0, 0], ["In", "4b", 0, 0, 0.5], ["Te", "8d", 0.2422, 0.25, 0.125]], "relaxed_in": "r²SCAN+rVV10", "starting_structure": "a calculated one from the Materials Project"}, "values": {"band_gap_by_HISS_in_eV": 2.62, "excess_of_the_least_direct_gap_over_the_band_gap_by_HISS_in_eV": 0}, "notes_on_the_results": {"notes": ["Band gap (HISS): 2.62 eV, direct, at Γ. Spin–orbit coupling, which is left out, may narrow this gap. In our tests on 257 tellurides, pooled over methods from PBE and r²SCAN to hybrids and G₀W₀, it took 0.2 eV off the gap in the median, and up to 0.6. r²SCAN+rVV10's own gap is 1.93 eV, and direct."]}, "run_times": {"this_calculation": ["HISS single point with band energies (8 atoms, 32 k-points, bands at 2 k-points): 53 s on 16 vCPUs (AMD EPYC)."]}}